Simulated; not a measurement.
{"material": "amorphous As₁₇Ge₁₄Se₅₇Te₁₂", "nominal_atomic_percent": {"As": 17.0, "Ge": 14.0, "Se": 57.0, "Te": 12.0}, "how_its_cells_were_made": "A learned potential (a NEP) cooled 6 melts of about 100 atoms (starting temperature 1200 K) at 0.7 K/ps, under 0.3 GPa, and another, PET-MAD, annealed them. VASP, in r²SCAN+rVV10 without spin, then relaxed each glass's atoms and volume at 0 K. The melts were cooled under a load, which was chosen to bring six trial glasses near their measured densities. So fast a quench leaves more disorder than a real glass has, and the composition may really crystallise or unmix.", "cell": "Number 1 of 6. One cell's values scatter about the glass's.", "atoms_in_the_cell": {"As": 16, "Ge": 14, "Se": 56, "Te": 12}, "structure": {"method": "A learned potential's quench, last relaxed in r²SCAN+rVV10 by our DFT code.", "cubic_cell_side_angstrom": 14.492, "positions_angstrom": {"As": [[1.36, 0.89, 10.33], [2.83, 3.92, 10.08], [10.16, 4.8, 8.9], [10.28, 12.96, 6.31], [5.01, 11.26, 10.88], [1.84, 9.2, 0.09], [6.46, 10.79, 8.82], [2.78, 14.44, 13.28], [0.54, 8.52, 2.17], [7.65, 10.32, 5.47], [14.39, 12.82, 6.57], [2.22, 5.96, 1.43], [7.39, 9.78, 13.18], [10.51, 10.71, 12.59], [6.77, 4.6, 9.14], [1.66, 9.88, 5.46]], "Ge": [[13.54, 4.28, 5.29], [1.54, 7.09, 8.7], [6.58, 13.62, 6.48], [12.45, 0.83, 5.54], [11.93, 10.1, 1.15], [1.09, 2.97, 2.55], [5.7, 1.83, 7.55], [5.48, 12.48, 14.18], [7.51, 0.93, 0.61], [10.25, 10.66, 9.52], [12.82, 6.63, 7.27], [9.95, 2.01, 12.96], [4.12, 8.06, 7.31], [6.47, 6.93, 4.87]], "Se": [[10.92, 0.61, 0.17], [4.74, 3.88, 6.94], [6.45, 9.08, 3.81], [8.23, 9.41, 9.7], [10.6, 7.03, 7.94], [3.53, 8.04, 9.61], [12.32, 11.62, 13.86], [8.59, 5.27, 10.66], [11.31, 10.95, 7.41], [9.1, 13.71, 0.8], [7.59, 1.24, 6.19], [11.32, 0.34, 7.57], [0.29, 0.63, 5.94], [1.2, 10.14, 10.93], [13.78, 4.37, 1.64], [7.74, 2.78, 2.07], [3.39, 14.26, 10.93], [0.97, 5.45, 10.28], [2.12, 2.25, 8.48], [8.33, 4.33, 7.36], [10.62, 1.68, 10.71], [3.16, 12.16, 13.94], [8.03, 7.48, 13.53], [5.42, 9.15, 11.98], [7.6, 1.68, 12.85], [0.41, 13.93, 13.15], [10.28, 12.52, 11.0], [6.85, 12.36, 4.49], [1.72, 2.8, 11.93], [13.12, 6.6, 4.87], [1.24, 12.83, 8.63], [4.41, 14.34, 7.16], [8.21, 5.55, 4.22], [6.37, 7.32, 7.21], [4.38, 6.12, 3.98], [11.68, 13.38, 4.38], [5.43, 14.43, 1.06], [13.79, 10.59, 2.54], [9.74, 10.49, 2.02], [7.68, 12.83, 8.46], [0.34, 0.76, 2.28], [6.38, 10.58, 0.79], [3.81, 10.25, 6.44], [11.83, 2.85, 4.42], [2.42, 6.58, 6.54], [6.29, 2.25, 9.79], [2.56, 9.24, 3.31], [1.53, 12.23, 4.92], [14.02, 8.34, 8.44], [3.5, 7.4, 0.04], [13.55, 4.39, 7.66], [0.48, 5.39, 14.37], [6.53, 12.75, 12.05], [10.81, 4.09, 13.81], [1.3, 3.65, 4.82], [11.59, 9.26, 10.92]], "Te": [[0.24, 8.5, 12.61], [13.05, 2.46, 11.13], [13.91, 11.93, 10.2], [7.06, 4.57, 0.31], [10.65, 6.63, 2.37], [10.15, 10.17, 4.56], [7.92, 6.83, 1.67], [14.09, 1.51, 14.37], [3.35, 3.55, 1.27], [12.16, 4.96, 11.84], [11.94, 7.67, 0.2], [4.65, 3.62, 4.31]]}}, "density": {"method": "The volume that VASP's r²SCAN+rVV10 gave after the learned potential's quench.", "known_error": "It was about 4% under the measured density in 32 chalcogenide glasses and films.", "g_per_cm3": 4.46}, "thermal_conductivity": {"method": "Calculated by the harmonic theory of Allen and Feldman, in r²SCAN+rVV10 without spin, by our plane-wave PAW DFT code. That relaxed the cell's atoms again at its volume, to 0.003 eV/Å, and found its force constants by perturbation theory, at 300 eV and Γ. They were interpolated to 4×4×4 wavevectors, with the long-ranged forces of the Born charges. A mode's diffusivity sums its couplings to the others by the heat flux, and we gave that sum's delta function a Gaussian's standard deviation of 0.37 meV, which is four spacings of the lower half of the modes. The modes have Bose–Einstein statistics, and the structure is frozen at every temperature. Anharmonicity, the long free paths of sound waves, any electrons' heat and a film's interfaces are left out.", "known_error": "It usually reads low, and it failed its check on changes. For about 35 chalcogenide glasses and films at room temperature, it gave a median of about 0.75 of the measured value, and 0.6 to 1.15 for eight in ten. Most bulk selenides read about 0.7, as did Ge₂Sb₂Te₅, the best-measured film, while one laboratory's films and two Te-rich glasses mostly read high. It followed the changes among bulk Ge–Ga–Se glasses, but among like tellurides it did worse than assuming none. Other temperatures are unchecked, and many such glasses soften or crystallise below 600 K.", "cautions": ["Some of these results are doubtful; see the notes after them."], "at_300_k_w_per_m_k": 0.135, "along_x_y_and_z_at_300_k_w_per_m_k": [0.125, 0.147, 0.133], "by_temperature_w_per_m_k": {"100 K": 0.123, "150 K": 0.13, "200 K": 0.133, "250 K": 0.134, "300 K": 0.135, "400 K": 0.136, "500 K": 0.136, "600 K": 0.136}, "notes_on_the_results": {"cautions": ["In this cell, some interpolated modes away from Γ are imaginary, and are left out."]}}, "dielectric_response": {"method": "Perturbation theory in r²SCAN+rVV10 by our DFT code, on one shifted k-point, with the ions' part from the harmonic modes at Γ. One soft mode can dominate that part in a cell.", "known_error": "These weren't checked against measurements, and defect levels in a quenched cell's gap can inflate them. In 99 chalcogenide cells the electronic constant was a median 6% above that of a method in VASP, and the static one 9%.", "electronic_dielectric_constant": 7.86, "static_dielectric_constant": 11.3, "mean_born_charges_e": {"As": 1.61, "Ge": 2.46, "Se": -1.19, "Te": 0.55}}, "run_times": ["r²SCAN+rVV10 relaxation, perturbation theory with a field and Allen–Feldman sums in our DFT code (98 atoms): 1,068 s on 16 vCPUs (AMD EPYC)."]}